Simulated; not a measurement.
{"formula": "AcCrO4F", "space_group": "C2/m", "property": "relaxed structure and formation energy", "method": {"name": "r²SCAN", "program": "dft", "known_error": "On oxides and halides in our tests, it missed measured formation enthalpies by 0.07 eV per atom and volumes by 1% on average."}, "notes": ["The values with spin–orbit coupling rest on a further run, with no atom moved. All the others leave it out.", "The hull is built from a list of measured and predicted phases of these elements, in the same method. Most of those were relaxed by a learned potential and then loosely by DFT, which in a few left the potential's cell as it was.", "In our tests the cohesive energies of 22 transition metals missed by 0.4 eV per atom on average, and a compound carries its elements' errors in proportion.", "A label such as O1 counts that element's sites, in the structure's order.", "Our list of phases has no other structure of this formula, so none was compared.", "Actinium has no stable isotope, so this crystal is radioactive.", "In a chromate or an alkali metal's vanadate, the gap in r²SCAN can be too wide, as four were by 15 to 23% in our tests."], "values": {"formation_energy_eV_per_atom": -2.889, "energy_above_hull_meV_per_atom": 16, "cohesive_energy_eV_per_atom": 5.64, "band_gap_eV": 2.94, "gap_is_direct": false, "least_direct_gap_eV": 3.09, "density_g_per_cm3": 4.63, "volume_Å3_per_atom": 18.54, "magnetic_order": "none", "formation_energy_with_spin_orbit_eV_per_atom": -2.887, "band_gap_with_spin_orbit_eV": 2.93, "least_direct_gap_with_spin_orbit_eV": 3.08, "dimensions_of_bonding": 3, "is_polar": false, "nearest_neighbours_Å": {"Cr–O": 1.61, "Ac–F": 2.41}, "neighbours": {"Ac": "2 F at 2.41 and 2.42 Å and 6 O (3 at 2.57, 1 at 2.61 and 2 at 2.72 Å)", "Cr": "4 O (1 at 1.61, 1 at 1.62 and 2 at 1.66 Å) [CrO₄ tetrahedron, angles 104 to 111°]", "O1": "1 Cr at 1.62 Å and 1 Ac at 2.57 Å", "O2": "1 Cr at 1.61 Å and 1 Ac at 2.61 Å", "O3": "1 Cr at 1.66 Å and 2 Ac at 2.57 and 2.72 Å", "F": "2 Ac at 2.41 and 2.42 Å (114° apart)"}, "shortest_distances_of_other_pairs_Å": {"Ac–Cr": 3.41}, "lowest_mixture_of_other_formulas": [{"formula": "Ac2Cr3O12", "space_group": "Fddd", "share_of_atoms": 0.809, "formation_energy_eV_per_atom": -2.511, "structure_is_by_analogy": true}, {"formula": "AcF3", "space_group": "P6_3cm", "share_of_atoms": 0.191, "formation_energy_eV_per_atom": -4.577, "structure_is_by_analogy": true}], "energy_above_that_mixture_meV_per_atom": 16}, "structure": {"cell": {"a": 9.897, "b": 7.736, "c": 7.022, "beta": 105.09}, "sites": [["Ac", "4i", 0.2089, 0, 0.1254], ["Cr", "4i", 0.3528, 0, 0.7331], ["O", "4i", 0.2644, 0, 0.5043], ["O", "4i", 0.4817, 0, 0.2522], ["O", "8j", 0.189, 0.3308, 0.1474], ["F", "4i", 0.0226, 0, 0.8231]], "relaxed_in": "r²SCAN", "before_relaxation": {"source": "a guess, made by putting other elements into a known structure and scaling its cell", "space_group": "C2/m", "cell": {"a": 9.943, "b": 7.735, "c": 7.169, "beta": 106.65}, "sites": [["Ac", "4i", 0.2046, 0, 0.1057], ["Cr", "4i", 0.3493, 0, 0.7228], ["O", "4i", 0.2597, 0, 0.4751], ["O", "4i", 0.4693, 0, 0.2443], ["O", "8j", 0.1995, 0.318, 0.153], ["F", "4i", 0.0141, 0, 0.8206]]}}, "notes_on_the_results": {"notes": ["DFT reaches this structure both by itself and after a learned potential has taken the relaxation's first steps. No distortion of lower symmetry was looked for, except any that an order of spins or orbitals brings, so the crystal may be unstable against one.", "Through its 6 O and 2 F, Ac shares edges with 3 Ac and 1 Cr, and corners with 4 Cr. Through its 4 O, Cr shares an edge with 1 Ac, and corners with 4 Ac.", "The formation energy is relative to antiferromagnetic bcc Cr, fcc Ac, O₂ molecules and F₂ molecules.", "No moments survive from a start with parallel spins.", "The band gap is indirect, from Γ to the zone-boundary point k = (0, 0, 0.5). The least direct gap lies at a point near k = (0.05, 0, 0.28). Here k is in the reciprocal axes of the conventional cell."]}, "run_times": {"relaxation_and_ground_state": ["The learned potential PET-OMat, first guess at the structure, which DFT may not use (14 atoms): 6 s on 4 vCPUs (AMD EPYC).", "r²SCAN single point, 3 runs (14 atoms): from 15 s (24 k-points) to 93 s (45 k-points, spin-polarised) on 4 vCPUs (Intel Xeon), summing to 3.3 min.", "r²SCAN single point (14 atoms, 160 k-points): 18 s on 16 vCPUs (Intel Xeon).", "r²SCAN relaxation (14 atoms, 45 k-points, 9 steps): 23 s on 16 vCPUs (AMD EPYC).", "r²SCAN relaxation (14 atoms, 24 k-points, 8 steps): 87 s on 4 vCPUs (Intel Xeon).", "r²SCAN single point with band energies (14 atoms, 45 k-points, bands at 107 k-points): 21 s on 16 vCPUs (Intel Xeon).", "r²SCAN single point with band energies (14 atoms, 45 k-points, bands at 37 k-points): 31 s on 4 vCPUs (Intel Xeon).", "r²SCAN+SOC single point with band energies (14 atoms, 24 k-points, bands at 13 k-points): 53 s on 16 vCPUs (Intel Xeon).", "Together these used 52 vCPU-minutes."]}}